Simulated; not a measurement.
{"formula": "Ca4Mg4O(PO4)4F3", "space_group": "C2", "property": "lattice thermal conductivity", "of": {"temperature_K": 300}, "method": {"name": "harmonic phonons by finite displacements in r²SCAN", "program": "Our DFT code for the forces and phonopy 4.13 for the interpolation, with our own scripts for the force constants and sums", "known_error": "In our tests of r²SCAN, 11 of 136 crystals with a measured structure had an imaginary mode, and in 7 crystals whose lowest mode was at 20i to 73i cm⁻¹, VASP's lay within 9 cm⁻¹ of it."}, "notes": ["The remaining notes are on the crystal's structure and ground state.", "Where the moments lie on non-metals, the gap in r²SCAN can be far narrower than a hybrid functional's.", "r²SCAN can choose the wrong magnetic order, or give one to a crystal that really has none."], "caution": "Some of these results are doubtful; see the notes after them.", "structure": {"cell": {"a": 12.967, "b": 8.759, "c": 6.495, "beta": 95.39}, "sites": [["Ca", "2a", 0, 0, 0], ["Ca", "2b", 0, 0.4961, 0.5], ["Ca", "4c", 0.2452, 0.3225, 0.2443], ["Mg", "4c", 0.1249, 0.1586, 0.6235], ["Mg", "4c", 0.1278, 0.6594, 0.1227], ["P", "2a", 0, 0.3388, 0], ["P", "2b", 0, 0.8383, 0.5], ["P", "4c", 0.2483, 0.4801, 0.7475], ["O", "2a", 0, 0.7456, 0], ["O", "4c", 0.0604, 0.4384, 0.1675], ["O", "4c", 0.0605, 0.9389, 0.6664], ["O", "4c", 0.0766, 0.7312, 0.4017], ["O", "4c", 0.0789, 0.2325, 0.9073], ["O", "4c", 0.1704, 0.0851, 0.3404], ["O", "4c", 0.1695, 0.5893, 0.8358], ["O", "4c", 0.1894, 0.3798, 0.5783], ["O", "4c", 0.1962, 0.8779, 0.0832], ["F", "2b", 0, 0.242, 0.5], ["F", "4c", 0.2489, 0.0756, 0.7506]], "relaxed_in": "r²SCAN", "starting_structure": "a calculated one from the Alexandria database"}, "values": {"conductivity_W_per_m_K": null}, "ground_state": {"method": "r²SCAN", "program": "our DFT code", "energy_above_hull_meV_per_atom": 38, "magnetic_order": "ferromagnetic", "kind_of_order_is_decided_in_this_method": false}, "notes_on_the_results": {"notes": ["No conductivity was calculated, since the Boltzmann equation needs every phonon to be real.", "There are imaginary modes at 6 of the 6 wavevectors that were calculated. The lowest calculated mode is 41i cm⁻¹ at Γ. It has 82% of its kinetic energy on Ca and 12% on O. Ca moves furthest. So the crystal would distort at 0 K, unless zero-point motion prevents it. Heat can make such a structure stable, which harmonic phonons can't show.", "The remaining notes are on the crystal's structure and ground state.", "The magnetic order is undecided, since the lowest states are too close to rank with confidence."]}, "run_times": {"this_property": ["Our DFT code, r²SCAN single point, 442 runs (spin-polarised): from 27 s (32 atoms, 64 k-points) to 3.0 min (64 atoms, 32 k-points) on 16 vCPUs, summing to 8.7 h.", "Our DFT code, PBEsol single point (32 atoms, 30 k-points, spin-polarised): 21 s on 4 vCPUs (AMD EPYC).", "Our DFT code, PBEsol single point (32 atoms, 105 k-points, spin-polarised): 27 s on 16 vCPUs (AMD EPYC).", "Our DFT code, PBEsol relaxation (32 atoms, 60 k-points, spin-polarised, 6 steps): 27 s on 16 vCPUs (AMD EPYC).", "Our DFT code, PBEsol single point with band energies, 2 runs (32 atoms, 105 k-points, spin-polarised): 37 s (bands at 17 k-points) and 66 s (bands at 103 k-points) on 16 vCPUs (AMD EPYC).", "Our DFT code, PBEsol DFPT permittivity and Born charges with their ground state (32 atoms, 60 k-points, further k-points of its own for the field's response, spin-polarised): 3.0 min on 16 vCPUs (Intel Xeon).", "phonopy, phonon spectrum and thermal properties from given force constants (32 atoms): 12 s on 4 vCPUs (AMD EPYC).", "phonopy, phonon density of states from given force constants (32 atoms): 5 s on 4 vCPUs (AMD EPYC).", "Together these used 141 vCPU-hours."]}}